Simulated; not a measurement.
{"formula": "Li2TaNbS4", "space_group": "P-6m2", "property": "effective masses", "method": {"name": "r²SCAN without spin–orbit coupling or phonons, as the bare bands' conductivity masses, averaged over each edge's carriers at 300 K", "program": "The DFT code and BoltzTraP2 26.3.1", "known_error": "In our tests against HSE06 with spin–orbit coupling, r²SCAN's mean masses were 8% off for the electrons of 12 semiconductors and 13% off for the holes of nine, which were mostly too light."}, "notes": ["A carrier's mass is the harmonic mean over directions.", "The distance to the next band is the least at one k-point, among the states within 0.1 eV of the edge.", "Spin–orbit coupling on its heavy atoms can change the masses markedly.", "Coordinates of k are in the reciprocal axes of the conventional cell."], "values": {"electron_mass_mₑ": 0.62, "electron_masses_by_direction_mₑ": {"in the ab plane": 0.7, "along c": 0.5}, "electron_density_of_states_mass_mₑ": 2.0, "effective_density_of_conduction_states_at_300_K_per_cm3": 7.1e+19, "conduction_bottom_at": "near k = (0.17, 0.17, 0)", "distance_to_the_next_conduction_band_eV": 0.51, "hole_mass_mₑ": 0.6, "hole_masses_by_direction_mₑ": {"in the ab plane": 0.57, "along c": 0.67}, "hole_density_of_states_mass_mₑ": 0.59, "effective_density_of_valence_states_at_300_K_per_cm3": 1.1e+19, "valence_top_at": "Γ", "distance_to_the_next_valence_band_eV": 0.7}, "structure": {"cell": {"a": 3.359, "c": 12.9}, "sites": [["Li", "2g", 0, 0, 0.2498], ["Ta", "1a", 0, 0, 0], ["Nb", "1b", 0, 0, 0.5], ["S", "2h", "1/3", "2/3", 0.1216], ["S", "2i", "2/3", "1/3", 0.3778]], "relaxed_in": "r²SCAN", "starting_structure": "a calculated one from the Open Quantum Materials Database"}, "ground_state": {"method": "r²SCAN", "program": "dft", "energy_above_hull_meV_per_atom": 0, "magnetic_order": "none"}, "notes_on_the_results": {"notes": ["The remaining notes are on the crystal's structure and ground state.", "At its size, the gap in r²SCAN is typically 20 to 40% too narrow, by our tests, and can be under half the real one."]}, "run_times": {"this_property": ["r²SCAN single point with band energies, 4 runs (8 atoms, 243 k-points): from 6 s (bands at 1 k-point) to 11 s (bands at 182 k-points) on 4 vCPUs (AMD EPYC), summing to 33 s.", "r²SCAN single point with band energies, 2 runs (8 atoms, 243 k-points, bands at 320 k-points): 10 s each on 16 vCPUs (AMD EPYC).", "BoltzTraP2, band interpolation and Boltzmann transport (8 atoms, 2 bands, 320 irreducible k-points): 6 s on 4 vCPUs (AMD EPYC).", "Together these used 7.9 vCPU-minutes."]}}